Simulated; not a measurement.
{"formula": "Ta3AlC", "space_group": "Cmcm", "property": "orbital make-up of the electronic states", "method": {"name": "r²SCAN, with Löwdin's projections of the states", "program": "our DFT code", "known_error": "In our tests on 61 crystals, our DFT code and VASP agreed within 0.05 eV on a centre and 1 point on a share nine times in ten, but another choice of orbitals often changes a share by 10 to 60% of itself, and typically moves a centre by 0.1 eV, or by 0.3 for an early metal's d and 0.7 for a metal's p."}, "notes": ["Our DFT code projects the states on free atoms' orbitals, made orthogonal by Löwdin's method, and our own script averages over energy, so counts and shares are approximate.", "A shell's centre is the mean energy of the middle 80% of its filled states, over all its element's atoms, and its marks are the means around their 10% and 90% points. Its count includes its share of the bonds, so a formally empty shell has one too.", "Energies are from the Fermi level, and states are counted down to −17 eV. A shell may have gaps between its marks, so its centre is a mean and needn't be a level. Weight in a distant band can pull a mark far out, and the centre too.", "Densities of states are of both spins, and are converged to about 5%, except beside narrow peaks and in dips. Those at the Fermi level are averaged over about 0.1 eV, so beside a steep edge they take in its tail.", "The rest of the states lies in shells that aren't named, such as most elements' outer s, or in no orbital, as between the atoms. Most metals' empty p shells aren't projected on, so their neighbours' counts and shares take in part of that weight.", "These states are calculated without spin–orbit coupling, which would split Ta 5d."], "values": {"filled_shells": {"Ta 5d": {"electrons_per_atom": 4.0, "centre_eV": -2.9, "lower_mark_eV": -6.8, "upper_mark_eV": -0.7}, "Al 3p": {"electrons_per_atom": 2.4, "centre_eV": -3.2, "lower_mark_eV": -6.6, "upper_mark_eV": -1.3}, "C 2p": {"electrons_per_atom": 3.3, "centre_eV": -4.83, "lower_mark_eV": -6.7, "upper_mark_eV": -2.8}}, "states_at_the_fermi_level_per_eV_per_atom": 0.34, "mean_states_per_eV_per_atom_in_ranges_from_the_fermi_level": {"−1.5 to 0 eV": 0.48, "−0.3 to 0 eV": 0.39, "0 to 0.3 eV": 0.31, "0 to 1.5 eV": 0.47}, "shares_at_the_fermi_level_percent": {"Ta 5d": 84, "Al 3p": 7, "C 2p": 4, "the rest": 6}, "states_at_the_fermi_level_per_eV_per_atom_of_its_element": {"Ta 5d": 0.48, "Al 3p": 0.11, "C 2p": 0.064}}, "structure": {"cell": {"a": 3.166, "b": 10.97, "c": 8.508}, "sites": [["Ta", "4c", 0, 0.0437, 0.25], ["Ta", "8f", 0, 0.3668, 0.0439], ["Al", "4c", 0, 0.744, 0.25], ["C", "4a", 0, 0, 0]], "relaxed_in": "r²SCAN", "starting_structure": "a calculated one from the Alexandria database"}, "ground_state": {"method": "r²SCAN", "program": "our DFT code", "energy_above_hull_meV_per_atom": 34, "magnetic_order": "none"}, "notes_on_the_results": {"notes": ["Within 1.5 eV of the Fermi level the density of states, per eV and atom and averaged over about 0.1 eV, is highest (0.80) at −1.35 eV. Within 1.5 eV of the Fermi level it is lowest (0.30) at +0.20 eV."]}, "run_times": {"this_property": ["Our DFT code, r²SCAN single point with density of states (10 atoms, 576 k-points, 3,872-point k-mesh for the density of states): 22 s on 16 vCPUs (AMD EPYC)."]}}